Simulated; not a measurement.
{"formula": "CdNp2F11", "space_group": "Ibam", "property": "relaxed structure and formation energy", "method": {"name": "r²SCAN+U (U = 1 eV on Np)", "program": "dft", "known_error": "On 18 oxides and halides of Np and Pu in our tests, each left out of the fit of its elements' energies, it missed measured formation enthalpies by 0.04 eV per atom on average, but, partly against estimated enthalpies, it put some halides 0.05 to 0.27 too low."}, "notes": ["A learned potential took the relaxation's first steps, and DFT finished it. No distortion of lower symmetry was looked for, except any that an order of spins or orbitals brings, so the crystal may be unstable against one.", "The values with spin–orbit coupling rest on a further run, with no atom moved and the spins started along c. All the others leave it out.", "The hull is built from a list of measured and predicted phases of these elements, in the same method. Most of those were relaxed by a learned potential and then loosely by DFT, which in a few left the potential's cell as it was.", "The energies of the metals with a U, and of O₂, F₂ and Cl₂, each have a shift that is fitted to measured formation enthalpies.", "In our tests on halides, partly against estimated enthalpies, the method favoured trivalent Np too much, by up to 0.25 eV per atom, which bears on the energy above the hull.", "The states at the Fermi level are averaged over about 0.1 eV.", "A label such as F1 counts that element's sites, in the structure's order.", "The formation energy is relative to hcp Cd, Np's fitted energy and F₂'s fitted energy.", "Our list of phases has no other structure of this formula, so none was compared.", "The moments on neptunium are the spins alone, without the orbital moment, which opposes the spin and is usually as large or larger. The real moments on neptunium, and their order, may be quite different, or they may vanish.", "Neptunium has no stable isotope, so this crystal is radioactive.", "The formation energy isn't corrected for spin–orbit coupling.", "r²SCAN+U can choose the wrong magnetic order, or give one to a crystal that really has none."], "caution": "Some of these results are doubtful; see the notes after them.", "values": {"formation_energy_eV_per_atom": -3.386, "energy_above_hull_meV_per_atom": 70, "band_gap_eV": 0.0, "states_at_fermi_level_per_eV_per_atom": 0.36, "unenhanced_sommerfeld_coefficient_mJ_per_K2_per_mol_of_atoms": 0.84, "density_g_per_cm3": 5.72, "volume_Å3_per_atom": 16.49, "magnetic_order": "ferromagnetic", "kind_of_order_is_decided_in_this_method": false, "net_moment_μB_per_formula_unit": 5.0, "band_gap_with_spin_orbit_eV": 0.0, "states_at_fermi_level_with_spin_orbit_per_eV_per_atom": 0.37, "dimensions_of_bonding": 3, "is_polar": false, "nearest_neighbours_Å": {"Np–F": 2.12, "Cd–F": 2.32}, "neighbours": {"Cd": "8 F (4 at 2.32 and 4 at 2.36 Å) [CdF₈ square antiprism]", "Np": "7 F at 2.12 to 2.37 Å", "F1": "2 Np at 2.26 Å (180° apart)", "F2": "2 Np at 2.14 and 2.37 Å (156° apart)", "F3": "1 Np at 2.12 Å and 1 Cd at 2.32 Å", "F4": "1 Np at 2.12 Å and 1 Cd at 2.36 Å"}, "lowest_mixture_of_other_formulas": [{"formula": "NpF4", "space_group": "C2/c", "share_of_atoms": 0.536, "formation_energy_eV_per_atom": -3.96, "structure_is_from": "OQMD"}, {"formula": "NpF6", "space_group": "Pnma", "share_of_atoms": 0.25, "formation_energy_eV_per_atom": -3.188, "structure_is_from": "the Materials Project"}, {"formula": "CdF2", "space_group": "Fm-3m", "share_of_atoms": 0.214, "formation_energy_eV_per_atom": -2.509, "structure_is_from": "the Materials Project"}], "energy_above_that_mixture_meV_per_atom": 70}, "structure": {"cell": {"a": 8.383, "b": 10.27, "c": 10.722}, "sites": [["Cd", "4a", 0, 0, 0.25], ["Np", "8j", 0.152, 0.3179, 0], ["F", "4d", 0.5, 0, 0], ["F", "8j", 0.1288, 0.711, 0], ["F", "16k", 0.0918, 0.1787, 0.1389], ["F", "16k", 0.2253, 0.073, 0.3627]], "relaxed_in": "r²SCAN+U (U = 1 eV on Np)", "before_relaxation": {"source": "a calculated one from the Alexandria database", "space_group": "Ibam", "cell": {"a": 8.501, "b": 10.267, "c": 10.9}, "sites": [["Cd", "4a", 0, 0, 0.25], ["Np", "8j", 0.1528, 0.3182, 0], ["F", "4d", 0.5, 0, 0], ["F", "8j", 0.1326, 0.7119, 0], ["F", "16k", 0.09, 0.1826, 0.1394], ["F", "16k", 0.2282, 0.0714, 0.3648]]}}, "notes_on_the_results": {"notes": ["Through its 8 F, Cd shares corners with 8 Np. Through its 7 F, Np shares corners with 4 Cd and 3 Np.", "The magnetic order is undecided, since the lowest states are too close to rank with confidence.", "Occupations of the f shells' natural orbitals, out of 1 for each spin, with U = 1 eV on Np: Np, majority 0.99 × 2, 0.60, 0.17, 0.11, 0.09, 0.07 and minority 0.12, 0.11, 0.08, 0.06, 0.05, 0.04, 0.02. These 5f orbitals are found without spin–orbit coupling, which would mix them, so the real states are combinations of them.", "The electrons with a U may settle in several states, and this is the lowest that a search found in this cell.", "Its Fermi level lies about 0.3 eV above a gap of about 0.6 eV, with 2 electrons between them for every 28 atoms, and about 0.2 eV below a gap of about 1.1 eV, with 2 holes between them for every 28 atoms.", "The crystal comes out as a metal with its U, which suits insulators: a U favours moments, and an order of charges or orbitals that would open a gap can be missed."]}, "run_times": {"relaxation_and_ground_state": ["The learned potential PET-OMat, first guess at the structure, which DFT may not use (28 atoms): 6 s on 4 vCPUs (AMD EPYC).", "r²SCAN+U single point, 5 runs (28 atoms): from 43 s (16 k-points, spin-polarised, light settings) to 3.7 min (3×3×3 k-mesh, spin-polarised) on 4 vCPUs (Intel Xeon), summing to 9.8 min.", "r²SCAN+U single point, 13 runs (spin-polarised): from 26 s (28 atoms, 45 k-points, light settings) to 7.3 min (112 atoms, 12 k-points, light settings) on 16 vCPUs, summing to 28 min.", "r²SCAN+U search for the lowest filling of the orbitals, 2 runs (28 atoms, 2×2×2 k-mesh, spin-polarised, light settings): 64 s to 11 min each on 4 vCPUs (Intel Xeon).", "r²SCAN+U relaxation (28 atoms, 96 k-points, spin-polarised, 8 steps): 8.7 min on 16 vCPUs (Intel Xeon).", "r²SCAN+U single point with band energies, 2 runs (28 atoms, 192 k-points, spin-polarised): 2.1 min (bands at 107 k-points) and 2.7 min (bands at 15 k-points) on 16 vCPUs (Intel Xeon).", "r²SCAN+U single point with density of states (28 atoms, 45 k-points, 360-point k-mesh for the density of states, spin-polarised): 1.8 min on 16 vCPUs (Intel Xeon).", "r²SCAN+U+SOC single point with density of states (28 atoms, 45 k-points, 360-point k-mesh for the density of states): 22 min on 16 vCPUs (Intel Xeon).", "Together these used 19 vCPU-hours."]}}